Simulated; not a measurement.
{"formula": "Hg(HF)2(AsF6)2", "space_group": "P-1", "property": "orbital make-up of the electronic states", "method": {"name": "r²SCAN+rVV10, with Löwdin's projections of the states", "program": "our DFT code", "known_error": "In our tests on 61 crystals, our DFT code and VASP agreed within 0.05 eV on a centre and 1 point on a share nine times in ten, but another choice of orbitals often changes a share by 10 to 60% of itself, and typically moves a centre by 0.1 eV, or by 0.3 for an early metal's d and 0.7 for a metal's p."}, "notes": ["Our DFT code projects the states on free atoms' orbitals, made orthogonal by Löwdin's method, and our own script averages over energy, so counts and shares are approximate.", "A shell's centre is the mean energy of the middle 80% of its filled states, over all its element's atoms, and its marks are the means around their 10% and 90% points. Its count includes its share of the bonds, so a formally empty shell has one too.", "What a shell has below the lowest energy that is counted, as in the 2s bands of N, O and F, is left out, so its count can be short.", "Energies are from the valence-band top, and states are counted down to −12 eV, or −17 for Hg 5d and As 4s. A shell may have gaps between its marks, so its centre is a mean and needn't be a level. Weight in a distant band can pull a mark far out, and the centre too.", "The shares of the highest filled and the lowest empty state are means over any states that are degenerate with them. Those within 0.3 eV can differ, since a flatter band nearby can outweigh that state.", "These states are calculated without spin–orbit coupling, which would split Hg 5d.", "The remaining notes are on the crystal's structure and ground state.", "The gap of a halide in r²SCAN+rVV10 is typically 25 to 35% too narrow, by our tests.", "With spin–orbit coupling a gap in r²SCAN+rVV10 is usually too narrow, so it needn't be nearer the real one than the gap without."], "caution": "Some of these results are doubtful; see the notes after them.", "values": {"filled_shells": {"Hg 5d": {"electrons_per_atom": 9.9, "centre_eV": -2.88, "lower_mark_eV": -4.4, "upper_mark_eV": -0.5}, "As 4s": {"electrons_per_atom": 0.6, "centre_eV": -8.55, "lower_mark_eV": -8.6, "upper_mark_eV": -8.3}, "As 4p": {"electrons_per_atom": 0.9, "centre_eV": -4.68, "lower_mark_eV": -5.3, "upper_mark_eV": -3.2}, "H 1s": {"electrons_per_atom": 0.2, "centre_eV": -5.69, "lower_mark_eV": -6.6, "upper_mark_eV": -3.2}, "F 2p": {"electrons_per_atom": 5.5, "centre_eV": -1.96, "lower_mark_eV": -5.1, "upper_mark_eV": -0.3}}, "shares_within_0.3_eV_of_the_valence_band_top_percent": {"F 2p": 89, "Hg 5d": 11}, "shares_within_0.3_eV_of_the_conduction_band_bottom_percent": {"F 2p": 20, "As 4s": 6, "H 1s": 2, "As 4p": 1, "the rest": 71}, "shares_of_the_highest_filled_state_percent": {"F 2p": 76, "Hg 5d": 23, "the rest": 1}, "shares_of_the_lowest_empty_state_percent": {"F 2p": 19, "As 4s": 8, "H 1s": 3, "the rest": 69}}, "structure": {"cell": {"a": 4.847, "b": 6.944, "c": 7.449, "alpha": 93.14, "beta": 77.3, "gamma": 77.71}, "sites": [["Hg", "1a", 0, 0, 0], ["As", "2i", 0.3791, 0.3098, 0.258], ["H", "2i", 0.0706, 0.3502, 0.8153], ["F", "2i", 0.0821, 0.4265, 0.1706], ["F", "2i", 0.178, 0.2169, 0.8141], ["F", "2i", 0.1601, 0.3041, 0.4682], ["F", "2i", 0.3128, 0.0793, 0.1813], ["F", "2i", 0.3145, 0.8251, 0.6822], ["F", "2i", 0.3961, 0.7048, 0.9678], ["F", "2i", 0.4471, 0.5328, 0.3147]], "relaxed_in": "r²SCAN+rVV10", "starting_structure": "a measured one from the Crystallography Open Database"}, "ground_state": {"method": "r²SCAN+rVV10", "program": "our DFT code", "energy_above_hull_meV_per_atom": 1, "magnetic_order": "none"}, "notes_on_the_results": {"notes": ["The rest of the states lies in shells that aren't named, such as most elements' outer s, or in no orbital, as between the atoms. At the conduction-band bottom it is so large that the named shells are a poor description. Most metals' empty p shells aren't projected on, so their neighbours' counts and shares take in part of that weight.", "The remaining notes are on the crystal's structure and ground state.", "The crystal's relaxation moved far from the starting structure.", "Its volume ends 6% smaller than in the measured structure from which it began. The calculation leaves out thermal and zero-point expansion."]}, "run_times": {"this_property": ["Our DFT code, r²SCAN+rVV10 single point with density of states (19 atoms, 96 k-points, 864-point k-mesh for the density of states): 59 s on 16 vCPUs (Intel Xeon)."]}}